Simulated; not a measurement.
{"material": "Nb2CP", "space_group": "P6_3/mmc (194)", "method": "Plane-wave PAW DFT in our DFT code, on a perfect, fully ordered crystal, which may really be disordered, or stable only at another pressure or temperature. The main method, r²SCAN, relaxed it at 0 K within its space group, and searched its primitive cell for a lower electronic or magnetic state. Its Fermi surface is in r²SCAN, PBEsol, LAK (the meta-GGA of Lebeda, Aschebrock and Kümmel), HSE06 and r²SCAN with spin–orbit coupling, all from that structure and any moments, with no further search. Spin–orbit coupling is left out unless it's named. The interpolated bands were cut into sheets at a row of energies, for a thermal mean at 295 K, and Chambers's formula was summed over the electrons' semiclassical orbits on them, without magnetic breakdown. Except in any section on phonons, the scattering isn't calculated. Every state is assumed to have either the same mean free path λ or the same relaxation time, whose size then cancels from the weak-field Hall coefficient. In r²SCAN with spin–orbit coupling the sheets are the program's coarser ones, since the run with the usual ones failed. The Hall tensors for assumed scattering in r²SCAN with spin–orbit coupling, at 295 K, and any bands' parts of them, come instead from further runs, in which our own code summed the weak-field limit of Chambers's formula over the sheets' triangles, with no orbits. Those sheets were cut at the usual accuracy, though in r²SCAN with spin–orbit coupling without the program's optional refinement.", "definitions": "The Hall tensor R is that of E = (R B) × J, and is negative for electrons. Its mean is a third of its trace. The Hall density is 1/|eR|, from that mean, and counts the carriers only for a single round pocket. ρλ is the resistivity times an equal path, and its mean is that of the mean conductivity. The Hall mobility is the size of the mean R over the mean resistivity, so in an anisotropic metal it mixes directions. It's left out where the anisotropy is extreme, or puts it above the mobility for every choice of axes. The ballistic conductance is per area of the named plane. x lies along a, y in the plane of a and b, and z at right angles to both.", "tests": "Our tests, as shares of a Hall tensor's largest component (or of 0.5e-10 m³/C, if that is more), for assumed scattering: in the main method, finer meshes and sheets moved about 4,000 metals' tensors at 0 K by a median 0.3%, about one in 100 by over 10%, and the worst by 56%. Our own sum over the triangles stands in for the orbits where the usual sheets failed, where ρλ differs over tenfold between directions, or where the tensors at 0 and 295 K lie very far apart. In PBEsol, VASP with BoltzTraP2 repeated 131 cells of up to 8 atoms within a median 2.5% for equal paths and 5% for equal times, though a tenth were over about 20% off, and the worst 73%. The finer settings moved the mean transverse magnetoresistance at 100 T nm by a median 0.3% of itself and up to 20%, where it's over 0.001%. HSE06's k-mesh is twice as coarse as the others', and neither it nor the phonons' meshes were tested.", "lab_check": "Our Hall coefficients missed their lab check, which was fixed beforehand for equal paths. In 15 nonmagnetic compounds at room temperature, two of them silicides and none an aluminide, the main method's differed from the measured ones by a median 59%, with one sign wrong, and 5 of 14 elements' signs were wrong too. For equal times the compounds' differed by 57%, with no sign wrong. With the phonons' own scattering they differed by 39%, with no sign wrong, in the 14 that gave a value. Most of the measurements are of films or were read off figures, and three doubtful ones were left out. Other studies of three of our worst misses, which we looked for only afterwards, differ from those used by up to tenfold and lie nearer to ours, so these figures may overstate our errors up to twofold.", "series": ["Crystals in P6_3/mmc with 2 C, 4 Nb and 2 X in the primitive cell: Hall coefficients"], "doubts": ["Some of these results are doubtful; see the notes after them."], "with_the_phonons'_scattering": {"method": "The linearised Boltzmann equation was solved at 295 K, at each functional's own 0 K lattice and without spin–orbit coupling, with harmonic phonons and their couplings from density-functional perturbation theory. It leaves out thermal expansion, anharmonicity, defects and all other scattering. The mean free path is ρλ over the resistivity, averaged over three axes.", "by_method": {"r²SCAN": {"Hall_coefficient_1e-10_m3_C": {"field along a": -2.69, "field along c": -1.09, "mean": -2.16}, "resistivity_uohm_cm": {"along a": 19.0, "along c": 16.2, "mean": 18.0}, "mean_free_path_nm": 6.9, "Hall_mobility_cm2_V_s": 12.0, "cell_lengths_A": [3.305, 3.305, 11.546]}}, "the_resistivity's_lab_check": "This method missed its lab check. At room temperature the main method differed from the measured phonon-limited resistivities of 10 compounds by a factor of 1.6 on average (7 too low). Studies of one compound can differ by 70%. It differed from 16 less certain values, most of which include defects' resistance, by a factor of 1.9 on average (15 too low)."}, "Hall_coefficient_at_295_K_for_assumed_scattering_1e-10_m3_C": {"r²SCAN": {"equal_mean_free_paths": {"field along a": -1.17, "field along c": -1.3, "mean": -1.21}, "equal_relaxation_times": {"field along a": -3.03, "field along c": -1.64, "mean": -2.57}}, "PBEsol": {"equal_mean_free_paths": {"field along a": -1.06, "field along c": -1.28, "mean": -1.13}, "equal_relaxation_times": {"field along a": -2.89, "field along c": -1.59, "mean": -2.46}}, "LAK": {"equal_mean_free_paths": {"field along a": -1.23, "field along c": -1.28, "mean": -1.25}, "equal_relaxation_times": {"field along a": -2.94, "field along c": -1.61, "mean": -2.5}}, "HSE06": {"equal_mean_free_paths": {"field along a": -1.06, "field along c": -1.18, "mean": -1.1}, "equal_relaxation_times": {"field along a": -2.58, "field along c": -1.42, "mean": -2.19}}, "r²SCAN with spin–orbit coupling": {"equal_mean_free_paths": {"field along a": -1.3, "field along c": -1.08, "mean": -1.23}, "equal_relaxation_times": {"field along a": -3.11, "field along c": -1.36, "mean": -2.53}}}, "its_mean_for_equal_paths": {"sign": "All 5 methods with a value have it negative, though they share that assumption.", "range_across_methods_1e-10_m3_C": 0.15, "as_percent_of_their_mean_size": 13.0}, "from_that_mean": {"r²SCAN": {"sign": "as of electrons", "Hall_density_1e22_per_cm3": 5.16, "Hall_density_per_atom": 0.704, "Hall_mobility_for_each_nm_of_path_cm2_V_s": 0.973}, "PBEsol": {"sign": "as of electrons", "Hall_density_1e22_per_cm3": 5.51, "Hall_density_per_atom": 0.752, "Hall_mobility_for_each_nm_of_path_cm2_V_s": 0.922}, "LAK": {"sign": "as of electrons", "Hall_density_1e22_per_cm3": 5.01, "Hall_density_per_atom": 0.684, "Hall_mobility_for_each_nm_of_path_cm2_V_s": 1.0}, "HSE06": {"sign": "as of electrons", "Hall_density_1e22_per_cm3": 5.68, "Hall_density_per_atom": 0.776, "Hall_mobility_for_each_nm_of_path_cm2_V_s": 0.873}, "r²SCAN with spin–orbit coupling": {"sign": "as of electrons", "Hall_density_1e22_per_cm3": 5.09, "Hall_density_per_atom": 0.696, "Hall_mobility_for_each_nm_of_path_cm2_V_s": 0.978}}, "by_band_in_r²SCAN_for_equal_paths": {"about": "The bands near the Fermi level, upwards in energy, but for those with next to no part. Two that a screw axis sticks together on a face of the zone count as one.", "bands": [{"percent_of_the_conductivity": 93.3, "part_of_the_mean_Hall_coefficient_1e-10_m3_C": -0.068}, {"percent_of_the_conductivity": 6.7, "part_of_the_mean_Hall_coefficient_1e-10_m3_C": -1.14}]}, "magnetoresistance": {"about": "The rise of the resistivity in a field, in % and to no finer than 0.001, for equal paths. It depends only on the field times the path. A mean is over fields and currents along x, y and z. These values have no lab check.", "transverse_mean": {"r²SCAN": {"100 T nm": 1.2, "1000 T nm": 31.0}, "PBEsol": {"100 T nm": 1.1, "1000 T nm": 31.0}, "LAK": {"100 T nm": 1.2, "1000 T nm": 31.0}, "HSE06": {"100 T nm": 1.0, "1000 T nm": 30.0}, "r²SCAN with spin–orbit coupling": {"100 T nm": 2.0, "1000 T nm": 50.0}}, "longitudinal_mean": {"r²SCAN": {"100 T nm": 0.43, "1000 T nm": 12.0}, "PBEsol": {"100 T nm": 0.45, "1000 T nm": 13.0}, "LAK": {"100 T nm": 0.41, "1000 T nm": 12.0}, "HSE06": {"100 T nm": 0.38, "1000 T nm": 12.0}, "r²SCAN with spin–orbit coupling": {"100 T nm": 0.41, "1000 T nm": 11.0}}, "in_r²SCAN_at_100_T_nm": {"field along x": {"current along x": 0.48, "current along y": 0.83, "current along z": 1.9}, "field along y": {"current along x": 0.83, "current along y": 0.48, "current along z": 1.9}, "field along z": {"current along x": 0.7, "current along y": 0.7, "current along z": 0.33}}}, "Fermi_surface": {"r²SCAN": {"rho_lambda_1e-16_ohm_m2": {"along a": 13.0, "along c": 11.5, "mean": 12.4}, "mean_speed_1e5_m_s": 6.67, "ballistic_conductance_1e15_S_m2": {"(0001)": 0.635, "(10-10)": 0.588, "(11-20)": 0.582, "(10-11)": 0.592}}, "PBEsol": {"rho_lambda_1e-16_ohm_m2": {"along a": 12.8, "along c": 11.3, "mean": 12.3}, "mean_speed_1e5_m_s": 6.43, "ballistic_conductance_1e15_S_m2": {"(0001)": 0.645, "(10-10)": 0.595, "(11-20)": 0.589, "(10-11)": 0.599}}, "LAK": {"rho_lambda_1e-16_ohm_m2": {"along a": 13.0, "along c": 11.4, "mean": 12.4}, "mean_speed_1e5_m_s": 6.75, "ballistic_conductance_1e15_S_m2": {"(0001)": 0.634, "(10-10)": 0.585, "(11-20)": 0.579, "(10-11)": 0.591}}, "HSE06": {"rho_lambda_1e-16_ohm_m2": {"along a": 13.2, "along c": 11.5, "mean": 12.6}, "mean_speed_1e5_m_s": 7.68, "ballistic_conductance_1e15_S_m2": {"(0001)": 0.626, "(10-10)": 0.577, "(11-20)": 0.571, "(10-11)": 0.583}}, "r²SCAN with spin–orbit coupling": {"rho_lambda_1e-16_ohm_m2": {"along a": 13.0, "along c": 11.7, "mean": 12.5}, "mean_speed_1e5_m_s": 6.62, "ballistic_conductance_1e15_S_m2": {"(0001)": 0.623, "(10-10)": 0.587, "(11-20)": 0.58, "(10-11)": 0.59}}}, "at_0_K": {"Hall_coefficient_1e-10_m3_C": {"r²SCAN": {"equal_mean_free_paths": {"field along a": -1.06, "field along c": -1.31, "mean": -1.14}, "equal_relaxation_times": {"field along a": -2.98, "field along c": -1.6, "mean": -2.52}}}, "largest_change_of_a_component_with_finer_meshes_and_sheets_in_r²SCAN": {"equal_mean_free_paths": {"1e-10_m3_C": 0.001, "percent_of_the_largest_component": 0.1}, "equal_relaxation_times": {"1e-10_m3_C": 0.002, "percent_of_the_largest_component": 0.1}}}, "copper_calculated_likewise": {"Hall_coefficient_at_295_K_1e-10_m3_C": {"with_the_phonons'_scattering": {"r²SCAN": -0.399, "PBEsol": -0.389, "RPBE": -0.477}, "equal_mean_free_paths": {"r²SCAN": -0.357, "PBEsol": -0.358, "LAK": -0.35, "HSE06": -0.375}, "equal_relaxation_times": {"r²SCAN": -0.452, "PBEsol": -0.453, "LAK": -0.444, "HSE06": -0.472}}, "transverse_magnetoresistance_at_100_T_nm_percent": {"r²SCAN": 0.027, "PBEsol": 0.027, "LAK": 0.027, "HSE06": 0.028}}, "structure_in_r²SCAN": {"conventional_cell": {"lengths_A": [3.3055, 3.3055, 11.5457], "angles_deg": [90.0, 90.0, 120.0]}, "primitive_vectors_A": [[3.3055, 0.0, 0.0], [-1.6527, 2.8626, 0.0], [0.0, 0.0, 11.5457]], "fractional_sites": [["Nb", 0.3333, 0.6667, 0.5996], ["Nb", 0.6667, 0.3333, 0.0996], ["Nb", 0.6667, 0.3333, 0.4004], ["Nb", 0.3333, 0.6667, 0.9004], ["C", 0.0, 0.0, 0.0], ["C", 0.0, 0.0, 0.5], ["P", 0.3333, 0.6667, 0.25], ["P", 0.6667, 0.3333, 0.75]]}, "notes_on_the_results": {"doubts": ["In HSE06 the program warned of a possible lower state, with a gap or unpaired spins, though true metals can get that warning too. None was searched for."]}, "run_times": ["r²SCAN relaxation of the crystal, with a search for lower electronic states, in our DFT code (8 atoms): 46 s on 32 vCPUs (AMD EPYC).", "r²SCAN Fermi sheets at 295 K, with their orbits in a magnetic field, in our DFT code (8 atoms): 342 s on 16 vCPUs (Intel Xeon).", "r²SCAN Fermi sheets at 0 K, with their orbits in a magnetic field, in our DFT code, 2 runs (8 atoms): 16 to 74 s each on 16 vCPUs (AMD EPYC, Intel Xeon).", "PBEsol Fermi sheets at 295 K, with their orbits in a magnetic field, in our DFT code (8 atoms): 88 s on 16 vCPUs (Intel Xeon).", "LAK Fermi sheets at 295 K, with their orbits in a magnetic field, in our DFT code (8 atoms): 133 s on 16 vCPUs (Intel Xeon).", "HSE06 Fermi sheets at 295 K, with their orbits in a magnetic field, in our DFT code (8 atoms): 163 s on 16 vCPUs (Intel Xeon).", "r²SCAN with spin–orbit coupling Fermi sheets at 295 K, with their orbits in a magnetic field, in our DFT code, in which at least one calculation stopped for want of memory: 184 s on 16 vCPUs (AMD EPYC 9755).", "r²SCAN with spin–orbit coupling Fermi sheets at 295 K, with their orbits in a magnetic field, in our DFT code (8 atoms): 54 s on 16 vCPUs (Intel Xeon).", "r²SCAN phonons and their Hall coefficient, in our DFT code (8 atoms): 976 s on 32 vCPUs (AMD EPYC).", "r²SCAN with spin–orbit coupling Fermi sheets at 295 K, for the sum over their triangles, in our DFT code (8 atoms): 56 s on 16 vCPUs (Intel Xeon)."]}